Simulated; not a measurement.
{"material": "amorphous SiO₂/largely crystalline HfO₂ with an oxide layer of 50% Ta and 50% Y", "family": "dipole layers between amorphous silica and largely crystalline hafnia", "design": {"dopant": "Y", "codopant": "Ta", "share": 50}, "added_cations_1e14_per_cm2": {"Ta": 3.63, "Y": 3.63}, "method": "Learned potentials made this structure. NEP89 quenched the two films, and PET-MAD relaxed them, and then, with every mass set to 25 u, melted the middle of the stack at 5000 K, held it at 3200 K for 4.5 ps, cooled it to 1400 K in 9 ps and then to 100 K, and relaxed it. r²SCAN at 500 eV (PAW, Γ point, dipole correction) then relaxed it for up to 12 steps, towards 0.12 eV/Å. Atoms tagged 0 stayed where the potentials put them, and those tagged 2 moved as one body. The undoped stacks' and crystalline oxides' values were calculated beforehand in the DFT code, with the same PAW files. A threshold shift is the vacuum step of a blank, which is the same stack with a layer of HfO₂, less this stack's.", "check_against_measurements": "This method missed its check: for six elements, differences between mean shifts were 0.32 V off, where 0.25 was allowed and predicting no change gives 0.44. That supports a large change's direction, and not its size. The other quantities are unchecked. Measured with Y alone, in other stacks: −0.14 V for 0.1 nm of its oxide, and −0.22 V for 0.7 nm (Zheng et al., IEEE Transactions on Electron Devices, 2022).", "limits": "There is no silicon channel, gate metal or fixed charge, and the layer was put at the interface by hand. The potentials have no explicit long-range electrostatics. PET-MAD's energies favour large dipoles more than r²SCAN's do, so it probably exaggerates differences between layers. The slab's free faces can set its gap. The melt's height is fixed by an assumed volume for each oxide, which the added thickness mostly repeats.", "note": "This is one small glass. Its step scatters from glass to glass by 0.6 to 1.2 V, depending on the layer, so only the mean of many is a prediction. A state's shares are as the DFT code divides it among the atoms, and another division would give other shares.", "zero_of_the_shifts": "The blank only adds HfO₂ to HfO₂, which should shift nothing, yet its vacuum step lies 0.26 ± 0.05 V from that of the stack with no layer, for an unknown cause. So the zero of these shifts is unsure by about that much, and those from the blank were mostly more negative than the measured ones. This layer's mean shift is negative from the blank and positive from the stack with no layer, so the calculation doesn't show which way it moves a threshold.", "threshold_shift_of_all_cells_V": {"mean": -0.255, "standard_error": 0.076, "cells": 125, "mean_from_the_stack_with_no_layer": 0.014}, "r2SCAN": {"vacuum_step_hafnia_less_silica_eV": -0.774, "slab_gap_eV": 4.023, "highest_filled_state_shares": {"O": 0.95, "Si": 0.0, "Hf": 0.05, "Ta": 0.0, "Y": 0.0}, "lowest_empty_state_shares": {"O": 0.34, "Si": 0.01, "Hf": 0.02, "Ta": 0.57, "Y": 0.05}, "threshold_shift_V": -0.224, "largest_force_left_eV_per_angstrom": 0.079, "dopants": {"Ta": {"effective_coordination_number": 4.94, "oxygen_bond_angstrom": 1.927, "share_of_its_oxygens_on_Si": 0.32, "share_of_its_oxygens_on_Hf": 0.53}, "Y": {"effective_coordination_number": 4.72, "oxygen_bond_angstrom": 2.236, "share_of_its_oxygens_on_Si": 0.39, "share_of_its_oxygens_on_Hf": 0.5}}, "Si_O_Si_bridges": 43, "oxygens_on_one_Si": 10, "O_O_bonds": 0}, "structure_from_the_learned_potentials": {"cell_angstrom": [10.5, 10.5, 30.0], "elements": "O O Si Si Si Si O Si O O O Si O O O O O O O O Si Si Si Si O O O O O O O Si O O O O O O Si O Si O O O Si Si Si Si O O Si Si Si O O O Si O O O O O O Si Si Si O O O O O O Hf O O O Hf O Hf O O Hf Hf O Hf O O O O Hf O Hf Hf O O O O O O O O O O O O O O O O Hf O O Hf Hf O Hf O O O O Hf Hf Hf O Hf Hf Hf Hf O O O O O O Hf O O O O Hf Hf O O Hf O O O O O O Ta O Ta Y O O Ta Y O Ta O Y Y O O O O O", "tags": "010000111110011101010010010000100010011011011011111011111011000100110000112111222221222122211122112221212111111212222112121212211211222112112121111111111111111111111111", "positions_angstrom": [[1.488, 1.186, 7.201], [3.896, 1.294, 10.414], [5.208, 3.607, 6.545], [2.001, 6.512, 8.766], [0.108, 1.765, 7.896], [2.524, 10.424, 6.975], [0.484, 3.199, 11.603], [8.194, 1.238, 11.742], [3.6, 3.222, 12.115], [4.156, 0.817, 13.103], [8.398, 2.772, 11.285], [10.142, 4.735, 8.196], [2.964, 9.984, 8.494], [0.758, 8.082, 12.634], [5.236, 9.431, 10.004], [9.8, 9.765, 14.066], [0.076, 7.246, 5.402], [8.701, 7.535, 12.883], [6.92, 10.474, 6.414], [7.422, 1.352, 13.157], [5.449, 0.636, 6.748], [6.545, 5.991, 6.687], [4.688, 4.416, 12.153], [3.738, 6.014, 6.41], [5.057, 3.62, 8.162], [4.811, 5.07, 10.605], [7.717, 6.801, 5.931], [5.443, 2.107, 6.068], [2.614, 6.814, 5.578], [1.752, 9.341, 6.043], [2.022, 7.016, 10.338], [5.653, 4.68, 9.225], [9.348, 0.839, 7.386], [1.266, 7.563, 7.77], [7.347, 8.068, 10.706], [9.539, 5.99, 7.375], [3.376, 6.123, 7.995], [7.411, 5.046, 14.909], [0.262, 4.12, 12.909], [9.103, 8.836, 6.516], [8.516, 7.126, 11.289], [0.345, 1.64, 9.503], [10.342, 3.314, 7.415], [9.762, 0.77, 11.759], [8.116, 4.155, 10.553], [9.23, 7.217, 6.331], [3.395, 1.586, 11.953], [10.027, 8.17, 13.74], [0.675, 5.576, 12.306], [9.233, 4.458, 9.469], [0.479, 1.661, 11.135], [4.172, 0.146, 9.373], [3.874, 5.706, 14.927], [9.227, 3.959, 13.402], [9.948, 7.182, 10.566], [2.518, 6.382, 15.427], [0.821, 6.946, 11.462], [7.96, 9.428, 8.611], [1.84, 1.099, 11.804], [7.359, 0.272, 10.77], [6.523, 4.466, 6.119], [3.907, 4.44, 5.982], [3.986, 0.092, 6.228], [6.901, 9.461, 9.933], [1.427, 7.761, 6.153], [8.323, 10.082, 7.184], [6.775, 3.736, 9.836], [5.245, 6.389, 15.487], [5.176, 6.732, 6.22], [1.083, 5.178, 8.806], [6.45, 5.825, 8.338], [5.37, 0.556, 8.367], [7.385, 1.42, 20.422], [3.934, 8.448, 18.736], [7.507, 4.284, 22.776], [0.697, 5.676, 18.916], [5.552, 9.917, 18.701], [9.328, 5.652, 20.817], [7.508, 8.065, 24.155], [0.512, 6.818, 22.574], [4.007, 4.29, 22.786], [5.758, 5.4, 23.059], [4.005, 8.068, 24.161], [5.922, 1.524, 18.851], [5.758, 0.156, 23.068], [0.507, 4.289, 22.785], [9.257, 1.519, 24.548], [5.665, 3.076, 20.815], [2.256, 1.524, 24.555], [4.007, 2.82, 24.179], [5.758, 1.521, 24.545], [0.579, 7.005, 20.438], [7.607, 7.12, 20.344], [2.353, 2.809, 20.704], [2.258, 9.216, 24.592], [2.257, 3.968, 24.598], [4.264, 5.681, 13.188], [8.75, 2.127, 15.244], [9.254, 3.964, 24.597], [0.51, 9.543, 22.775], [4.0, 1.57, 22.592], [8.141, 3.007, 19.572], [2.256, 6.773, 24.539], [3.433, 1.799, 16.303], [7.506, 1.566, 22.59], [9.278, 0.726, 20.971], [0.348, 3.17, 19.314], [5.734, 5.759, 20.95], [7.292, 5.484, 19.122], [5.226, 2.168, 17.058], [6.065, 4.064, 17.565], [3.995, 6.819, 22.575], [9.326, 9.327, 18.684], [0.509, 8.066, 24.16], [5.759, 9.212, 24.587], [2.257, 0.162, 23.073], [7.507, 9.539, 22.769], [2.279, 8.145, 20.691], [8.078, 7.743, 18.281], [4.006, 9.543, 22.776], [2.23, 9.536, 19.235], [0.507, 2.819, 24.18], [4.086, 1.711, 20.411], [9.258, 6.769, 24.527], [0.597, 1.549, 20.486], [9.257, 5.4, 23.059], [2.257, 5.406, 23.064], [4.137, 7.16, 20.397], [5.604, 0.312, 20.954], [5.76, 3.966, 24.598], [0.519, 0.196, 18.998], [2.264, 0.308, 20.932], [5.756, 6.772, 24.526], [0.509, 1.571, 22.593], [7.507, 2.817, 24.176], [2.216, 5.588, 20.924], [9.379, 8.231, 20.505], [9.256, 9.209, 24.585], [1.736, 4.11, 17.141], [9.327, 4.5, 19.07], [9.259, 0.156, 23.068], [0.726, 8.183, 18.476], [7.506, 6.812, 22.572], [2.22, 4.261, 19.32], [6.259, 8.744, 13.987], [5.931, 8.201, 20.16], [3.698, 0.422, 18.851], [0.98, 1.45, 15.634], [7.605, 10.241, 19.203], [9.243, 5.175, 17.201], [5.602, 4.383, 19.438], [6.144, 3.953, 12.775], [9.84, 0.66, 15.366], [0.715, 6.368, 16.69], [9.338, 10.214, 16.84], [6.198, 2.427, 15.282], [7.497, 3.341, 14.154], [5.769, 0.221, 14.378], [7.921, 5.595, 11.365], [2.207, 3.073, 15.694], [5.635, 0.07, 16.759], [7.21, 5.953, 16.917], [6.394, 6.776, 13.613], [3.779, 4.094, 15.204], [3.998, 3.171, 18.802], [10.138, 7.369, 15.108], [4.068, 5.591, 19.095], [1.22, 3.734, 14.16]]}, "structure_after_r2SCAN": {"cell_angstrom": [10.5, 10.5, 30.0], "elements": "O O Si Si Si Si O Si O O O Si O O O O O O O O Si Si Si Si O O O O O O O Si O O O O O O Si O Si O O O Si Si Si Si O O Si Si Si O O O Si O O O O O O Si Si Si O O O O O O Hf O O O Hf O Hf O O Hf Hf O Hf O O O O Hf O Hf Hf O O O O O O O O O O O O O O O O Hf O O Hf Hf O Hf O O O O Hf Hf Hf O Hf Hf Hf Hf O O O O O O Hf O O O O Hf Hf O O Hf O O O O O O Ta O Ta Y O O Ta Y O Ta O Y Y O O O O O", "tags": "010000111110011101010010010000100010011011011011111011111011000100110000112111222221222122211122112221212111111212222112121212211211222112112121111111111111111111111111", "positions_angstrom": [[1.488, 1.186, 7.201], [3.885, 1.342, 10.349], [5.208, 3.607, 6.545], [2.001, 6.512, 8.766], [0.108, 1.765, 7.896], [2.524, 10.424, 6.975], [0.533, 3.248, 11.484], [8.245, 1.234, 11.711], [3.616, 3.236, 12.084], [4.227, 0.809, 12.989], [8.386, 2.784, 11.289], [10.142, 4.735, 8.196], [2.964, 9.984, 8.494], [0.771, 8.196, 12.512], [5.231, 9.452, 10.02], [9.772, 9.876, 13.901], [0.076, 7.246, 5.402], [8.74, 7.6, 12.769], [6.92, 10.474, 6.414], [7.565, 1.321, 13.167], [5.449, 0.636, 6.748], [6.545, 5.991, 6.687], [4.714, 4.418, 12.101], [3.738, 6.014, 6.41], [5.057, 3.62, 8.162], [4.803, 5.091, 10.568], [7.717, 6.801, 5.931], [5.443, 2.107, 6.068], [2.614, 6.814, 5.578], [1.752, 9.341, 6.043], [2.064, 7.083, 10.295], [5.653, 4.68, 9.225], [9.348, 0.839, 7.386], [1.266, 7.563, 7.77], [7.326, 8.062, 10.658], [9.539, 5.99, 7.375], [3.376, 6.123, 7.995], [7.453, 5.159, 14.683], [0.349, 4.194, 12.778], [9.103, 8.836, 6.516], [8.539, 7.151, 11.202], [0.378, 1.629, 9.478], [10.342, 3.314, 7.415], [9.813, 0.8, 11.692], [8.115, 4.166, 10.547], [9.23, 7.217, 6.331], [3.427, 1.61, 11.901], [10.032, 8.296, 13.607], [0.749, 5.656, 12.201], [9.236, 4.45, 9.466], [0.53, 1.693, 11.092], [4.172, 0.146, 9.373], [3.948, 5.755, 14.831], [9.33, 4.063, 13.28], [9.965, 7.212, 10.467], [2.587, 6.449, 15.27], [0.84, 7.031, 11.382], [7.96, 9.428, 8.611], [1.869, 1.132, 11.798], [7.381, 0.274, 10.758], [6.523, 4.466, 6.119], [3.907, 4.44, 5.982], [3.986, 0.092, 6.228], [6.897, 9.475, 9.919], [1.427, 7.761, 6.153], [8.323, 10.082, 7.184], [6.782, 3.737, 9.819], [5.307, 6.482, 15.344], [5.176, 6.732, 6.22], [1.083, 5.178, 8.806], [6.45, 5.825, 8.338], [5.37, 0.556, 8.367], [7.461, 1.578, 20.143], [3.998, 8.582, 18.476], [7.58, 4.453, 22.495], [0.765, 5.809, 18.665], [5.623, 10.044, 18.48], [9.395, 5.806, 20.548], [7.581, 8.234, 23.874], [0.586, 6.987, 22.292], [4.081, 4.459, 22.504], [5.831, 5.57, 22.778], [4.079, 8.237, 23.88], [6.004, 1.663, 18.587], [5.831, 0.326, 22.786], [0.581, 4.458, 22.504], [9.33, 1.688, 24.267], [5.754, 3.229, 20.524], [2.33, 1.693, 24.274], [4.08, 2.989, 23.898], [5.831, 1.69, 24.264], [0.645, 7.164, 20.167], [7.676, 7.276, 20.084], [2.437, 2.962, 20.447], [2.331, 9.385, 24.311], [2.33, 4.138, 24.317], [4.298, 5.69, 13.106], [8.812, 2.359, 15.202], [9.327, 4.133, 24.316], [0.583, 9.712, 22.494], [4.073, 1.74, 22.311], [8.232, 3.118, 19.254], [2.329, 6.943, 24.258], [3.493, 1.796, 16.047], [7.579, 1.735, 22.309], [9.358, 0.849, 20.675], [0.414, 3.331, 19.115], [5.788, 5.913, 20.67], [7.376, 5.624, 18.876], [5.253, 2.31, 16.844], [6.147, 4.204, 17.319], [4.069, 6.988, 22.294], [9.399, 9.502, 18.487], [0.582, 8.235, 23.879], [5.833, 9.381, 24.306], [2.331, 0.331, 22.792], [7.581, 9.708, 22.488], [2.339, 8.313, 20.427], [8.152, 7.9, 18.045], [4.079, 9.712, 22.494], [2.308, 9.686, 18.962], [0.58, 2.988, 23.899], [4.161, 1.86, 20.146], [9.332, 6.938, 24.246], [0.675, 1.693, 20.218], [9.331, 5.569, 22.778], [2.33, 5.575, 22.783], [4.181, 7.298, 20.129], [5.67, 0.464, 20.677], [5.834, 4.135, 24.317], [0.609, 0.353, 18.719], [2.344, 0.465, 20.652], [5.829, 6.941, 24.245], [0.582, 1.74, 22.312], [7.58, 2.986, 23.895], [2.309, 5.765, 20.646], [9.446, 8.387, 20.273], [9.329, 9.378, 24.304], [1.775, 4.145, 16.952], [9.391, 4.637, 18.816], [9.332, 0.325, 22.787], [0.777, 8.323, 18.245], [7.579, 6.982, 22.29], [2.29, 4.396, 19.074], [6.376, 8.78, 13.89], [5.987, 8.34, 19.912], [3.78, 0.572, 18.588], [1.0, 1.51, 15.418], [7.66, 10.378, 18.966], [9.316, 5.311, 16.952], [5.662, 4.548, 19.166], [6.181, 3.94, 12.638], [9.826, 0.81, 15.166], [0.771, 6.484, 16.487], [9.368, 10.376, 16.642], [6.258, 2.525, 15.101], [7.578, 3.424, 14.028], [5.823, 0.237, 14.293], [7.928, 5.631, 11.315], [2.268, 3.1, 15.526], [5.71, 0.175, 16.552], [7.308, 6.122, 16.686], [6.411, 6.844, 13.428], [3.884, 4.154, 15.171], [4.068, 3.309, 18.531], [10.165, 7.507, 14.973], [4.123, 5.74, 18.808], [1.362, 3.811, 13.977]]}, "run_times": ["melt and quench of 2 cells with the learned potential PET-MAD, 64 runs (168 atoms): 2,266 to 6,217 s each on 4 vCPUs (AMD EPYC, Intel Xeon).", "r²SCAN relaxation, 128 runs (168 atoms): 132 to 744 s each on 16 vCPUs (AMD EPYC, Intel Xeon).", "HSE06 single point, 4 runs (168 atoms): 416 to 631 s each on 16 vCPUs (AMD EPYC)."]}